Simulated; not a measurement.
{"formula": "ScHf5Ir6", "space_group": "Immm", "property": "Mössbauer parameters", "of": {"nucleus": "193Ir"}, "method": {"name": "r²SCAN", "program": "dft", "known_error": "These runs use's own PAW data, which differ from the ground state's."}, "notes": ["Spin–orbit coupling is left out, which can move the gradients at and beside Hf and Ir. In our tests it moved some heavy elements' by next to nothing, and Bi's in Bi₂Se₃ by over half."], "caution": "Some of these results are doubtful; see the notes after them.", "values": {"sites": {"Ir1": {"isomer_shift_mm_per_s": 1.09, "quadrupole_splitting_mm_per_s": -1.94, "Vzz_1e21_V_per_m2": -12.6, "asymmetry": 0.15, "Vzz_axis": "along b"}, "Ir2": {"isomer_shift_mm_per_s": 1.07, "quadrupole_splitting_mm_per_s": -0.83, "Vzz_1e21_V_per_m2": -5.05, "asymmetry": 0.62, "Vzz_axis": "at 77° to its shortest bond (to Hf)"}}, "mean_isomer_shift_mm_per_s": 1.08}, "structure": {"cell": {"a": 4.401, "b": 7.2, "c": 13.046}, "sites": [["Sc", "2a", 0, 0, 0], ["Hf", "2d", 0.5, 0, 0.5], ["Hf", "4i", 0, 0, 0.3246], ["Hf", "4j", 0.5, 0, 0.1552], ["Ir", "4h", 0, 0.2295, 0.5], ["Ir", "8l", 0, 0.2619, 0.1679]], "relaxed_in": "r²SCAN", "starting_structure": "a calculated one from the Alexandria database"}, "ground_state": {"method": "r²SCAN", "program": "dft", "energy_above_hull_meV_per_atom": 72, "magnetic_order": "none"}, "notes_on_the_results": {"notes": ["The parameters are for atoms at rest. Velocities are for the γ ray of 73 keV. The splitting has the sign of eQVzz, for the ground level's tabulated quadrupole moment Q of +751 mb (Stone, IAEA, INDC(NDS)-0833, 2021). A site's number counts its element's sites in the structure's order.", "At Ir2, a coarser mesh of k-points changes the quadrupole splitting by 0.04 mm/s.", "By Löwdin's projections in the DFT code, Ir1's d orbitals hold 7.99 electrons, and dxy + dx²−y² − (dxz + dyz)/2 − dz² is −0.11, with z along the axis of Vzz; Ir2's d orbitals hold 7.99 electrons, and dxy + dx²−y² − (dxz + dyz)/2 − dz² is −0.11, with z along the axis of Vzz. These counts move charge from anions to cations, so they compare only between sites with like neighbours, and to about 0.03 electron. A positive imbalance makes Vzz more positive, but uneven p orbitals, which aren't counted, often outweigh it.", "The isomer shift is against Ir metal, from the density at the nucleus by a straight line that is fitted to the measured shifts of 7 sites. So few sites make the known error itself unsure, and five of them are complex ions, which we calculated in salts of our own choice."]}, "run_times": {"this_property": ["r²SCAN single point with electric field gradients (12 atoms, 960 k-points): 3.1 min on 4 vCPUs (Intel Xeon).", "r²SCAN single point with electric field gradients on a coarser k-mesh as a check (12 atoms, 480 k-points): 2.2 min on 4 vCPUs (Intel Xeon).", "r²SCAN single point (12 atoms, 480 k-points): 16 s on 16 vCPUs (AMD EPYC).", "Together these used 25 vCPU-minutes."]}}